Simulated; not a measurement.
{"formula": "Fe2O(SO4)2·8H2O", "space_group": "P-1", "property": "band gap", "method": {"name": "HSE06, without phonons or spin–orbit coupling", "program": "dft", "known_error": "In our tests on 44 magnetic insulators of 3d metals, HSE06 missed the measured gap, mostly an edge of absorption, by 0.7 eV on average, and was usually too wide."}, "notes": ["The least direct gap is taken within one spin.", "HSE06's band edges were sought on its k-mesh, at points where the ground state's bands lie at or near their edges, and where its own levels pointed to a narrower gap. So a place that symmetry doesn't fix is usually taken from those bands, and is only rough.", "Excitations within a partly filled d shell can absorb light far below this gap.", "Coordinates of k are in the reciprocal axes of the conventional cell.", "The remaining notes are on the crystal's structure and ground state.", "r²SCAN+U+rVV10 can choose the wrong magnetic order, or give one to a crystal that really has none."], "values": {"band_gap_eV": 4.07, "gap_type": "between opposite spins", "valence_top_at": "zone-boundary point k = (0, 0.5, 0)", "conduction_bottom_at": "near k = (0.33, 0.07, −0.07)", "least_direct_gap_eV": 4.12, "least_direct_gap_at": "zone-boundary point k = (0.5, −0.5, 0)", "sizes_of_the_largest_moments_within_atomic_spheres_μB": {"Fe": 4.01}}, "structure": {"cell": {"a": 7.104, "b": 8.876, "c": 10.861, "alpha": 106.58, "beta": 89.07, "gamma": 91.28}, "sites": [["Fe", "2i", 0.1616, 0.1005, 0.0414], ["Fe", "2i", 0.199, 0.8287, 0.7355], ["H", "2i", 0.0079, 0.2631, 0.9028], ["H", "2i", 0.0761, 0.3063, 0.7227], ["H", "2i", 0.0178, 0.0538, 0.6771], ["H", "2i", 0.1427, 0.3762, 1.0061], ["H", "2i", 0.1433, 0.7058, 0.2678], ["H", "2i", 0.1599, 0.9734, 0.5642], ["H", "2i", 0.2443, 0.5985, -0.027], ["H", "2i", 0.2847, 0.3649, 0.5949], ["H", "2i", 0.2731, 0.1047, 0.433], ["H", "2i", 0.2961, 0.6479, 0.485], ["H", "2i", 0.3245, 0.5652, 0.7642], ["H", "2i", 0.3838, 0.3164, 0.7078], ["H", "2i", 0.3677, 0.5728, 0.0801], ["H", "2i", 0.3971, 0.959, 0.4236], ["H", "2i", 0.4718, 0.702, 0.8302], ["H", "2i", 0.4782, 0.711, 0.5698], ["S", "2i", 0.1927, 0.3717, 0.322], ["S", "2i", 0.4704, 0.9018, 0.1514], ["O", "2i", 0.0159, 0.6459, 0.6767], ["O", "2i", 0.0284, 0.7544, 0.2523], ["O", "2i", 0.0514, 0.2855, 0.9929], ["O", "2i", 0.0799, 0.9433, 0.8867], ["O", "2i", 0.0718, 0.951, 0.6303], ["O", "2i", 0.2452, 0.5364, 0.3382], ["O", "2i", 0.2667, 0.2744, 0.1955], ["O", "2i", 0.2873, 0.3827, 0.6879], ["O", "2i", 0.2746, 0.3149, 0.4243], ["O", "2i", 0.2789, 0.9401, 0.1191], ["O", "2i", 0.2889, 0.5176, 0.0087], ["O", "2i", 0.3127, 0.0324, 0.4795], ["O", "2i", 0.3376, 0.6782, 0.8153], ["O", "2i", 0.3429, 0.7251, 0.5635], ["O", "2i", 0.4157, 0.1474, 0.9684], ["O", "2i", 0.4423, 0.9559, 0.7592], ["O", "2i", 0.4543, 0.7762, 0.2139]], "relaxed_in": "r²SCAN+U+rVV10 (U = 2.5 eV on Fe)", "starting_structure": "a measured one from the Crystallography Open Database"}, "ground_state": {"method": "r²SCAN+U+rVV10", "program": "dft", "energy_above_hull_meV_per_atom": 4, "band_gap_eV": 3.01, "magnetic_order": "ferrimagnetic"}, "notes_on_the_results": {"notes": ["The valence top is in the spin of the positive moments, and the conduction bottom in the other.", "The remaining notes are on the crystal's structure and ground state.", "Its opposed Fe moments are equal, as in an antiferromagnet, and it counts as ferrimagnetic only because no symmetry relates their sites."]}, "run_times": {"this_property": ["HSE06 single point with band energies (74 atoms, 12 k-points, bands at 8 k-points, spin-polarised): 86 s on 32 vCPUs (Intel Xeon)."]}}